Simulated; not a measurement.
{"formula": "VMnFe2", "space_group": "P4/mmm", "property": "Bader charges", "method": {"name": "r²SCAN, with Bader's analysis of the density", "program": "our DFT code", "known_error": "In our tests on over 100 crystals, our DFT code's and VASP's mean charges of an element differed by 0.01 e in the median, and by about 0.3 e at most, in perchlorates, where our DFT code's match a calculation with all the electrons."}, "notes": ["A Bader charge is not an oxidation state: in a salt it's usually smaller, and in an alloy it also counts how the atoms share the space.", "Our own script averages the atoms' charges, and gives any maximum of the density on a bond between two like atoms of a non-metal or metalloid to those atoms.", "Electrons between the atoms, as in an electride, count as an atom's unless the density has a maximum there.", "The remaining notes are on the crystal's structure and ground state.", "r²SCAN puts the magnetic metals Cr, Fe and Co too low in energy beside many of their compounds, so one that has been made can seem unstable, most of all where that element is among its competing phases.", "r²SCAN can give a metal moments that are too large, or that the real one lacks, and can choose the wrong order."], "values": {"mean_charges_e": {"V": 0.82, "Mn": 0.13, "Fe": -0.48}, "mean_basin_volumes_Å3": {"V": 10.4, "Mn": 11.8, "Fe": 13.3}}, "structure": {"cell": {"a": 4.018, "c": 3.026}, "sites": [["V", "1a", 0, 0, 0], ["Mn", "1c", 0.5, 0.5, 0], ["Fe", "2e", 0, 0.5, 0.5]], "relaxed_in": "r²SCAN", "starting_structure": "a calculated one from the Alexandria database"}, "ground_state": {"method": "r²SCAN", "program": "our DFT code", "energy_above_hull_meV_per_atom": 107, "magnetic_order": "ferrimagnetic"}, "run_times": {"this_property": ["Our DFT code, r²SCAN single point with Bader charges (4 atoms, 4,312 k-points, spin-polarised): 87 s on 4 vCPUs (Intel Xeon)."]}}